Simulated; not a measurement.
{"formula": "CaLaMgZn", "space_group": "P4mm", "property": "plasma frequency and Fermi velocity", "method": {"name": "r²SCAN", "program": "The DFT code and BoltzTraP2 26.3.1", "known_error": "In our tests on 28 metals, its plasma frequencies missed the measured ones by 13% in the median and were mostly too high, most of all in the magnets Fe and FeSn, at 1.7 and 2.6 times the measured."}, "notes": ["BoltzTraP2 interpolated the bands from 180 irreducible k-points. The sums over the Fermi surface are at 300 K, without spin–orbit coupling. The plasma frequency is Drude's, unscreened. All electrons are taken to have one mean free path λ, which isn't calculated. Correlations that make electrons heavier are left out.", "These are the figures of the magnetic order that is given, and can change much with that order."], "caution": "The crystal's structure or ground state is in some doubt; see the notes after the results.", "values": {"plasma_frequency_eV": 3.24, "rms_fermi_velocity_1e5_m_per_s": 3.56, "resistivity_times_mean_free_path_1e-16_ohm_m2": 18.5, "lowest_plasma_frequency_eV": 2.9, "highest_plasma_frequency_eV": 3.4, "resistivity_times_mean_free_path_along_best_axis_1e-16_ohm_m2": 16.5, "resistivity_times_mean_free_path_along_worst_axis_1e-16_ohm_m2": 24.7, "spin_polarisation_of_current_percent": -11}, "structure": {"cell": {"a": 3.708, "c": 8.287}, "sites": [["Ca", "1a", 0, 0, 0], ["La", "1a", 0, 0, 0.4396], ["Mg", "1b", 0.5, 0.5, 0.7277], ["Zn", "1b", 0.5, 0.5, 0.2125]], "relaxed_in": "r²SCAN", "starting_structure": "a calculated one from the Alexandria database"}, "ground_state": {"method": "r²SCAN", "program": "dft", "energy_above_hull_meV_per_atom": 35, "magnetic_order": "ferromagnetic", "kind_of_order_is_decided_in_this_method": false}, "notes_on_the_results": {"notes": ["The plasma frequency is 3.40 eV in the ab plane and 2.90 along c, with a root mean square of 3.24.", "The resistivity times λ is 16.5 × 10⁻¹⁶ Ω m² in the ab plane and 24.7 along c, with a harmonic mean of 18.5.", "The mean plasma frequency is 2.16 eV for the majority spin and 2.41 eV for the minority spin, which add in squares. In these sums the two spins have 0.43 and 0.47 states per eV and atom, with root-mean-square velocities of 3.44 and 3.67 × 10⁵ m/s. With one relaxation time, the current's spin polarisation is 11%, in favour of the minority spin.", "The remaining notes are on the crystal's structure and ground state.", "The magnetic order is undecided, since a rougher run with opposed spins, which are slight within the atomic spheres, ended near or below parallel spins and wasn't followed up. DFT often gives a metal weak moments that the real one lacks, so this one's may not be real."]}, "run_times": {"this_property": ["r²SCAN single point with band energies, 3 runs (4 atoms, 1,800 k-points, spin-polarised): from 17 s (bands at 75 k-points) to 31 s (bands at 320 k-points) on 16 vCPUs (AMD EPYC), summing to 71 s.", "BoltzTraP2, band interpolation and Boltzmann transport, 2 runs (4 atoms, 9 bands): 5 s (75 irreducible k-points) and 5 s (180 irreducible k-points) on 4 vCPUs (AMD EPYC).", "Together these used 20 vCPU-minutes."]}}